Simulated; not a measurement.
{"formula": "Ag2CdSiSeS3", "space_group": "Cm", "property": "elastic stiffness", "method": {"name": "r²SCAN, from the stresses under strains of about 1% with the atoms relaxed, at 0 K", "program": "dft", "known_error": "In our tests of r²SCAN on semiconductors and insulators without moments, the bulk modulus was typically 6% from the measured one (167 crystals), and the shear modulus 4%, mostly too high (57)."}, "notes": ["The constants are the independent ones, in Voigt's notation, with x along a and y in the plane of a and b.", "The first three moduli are a polycrystal's, as Hill's means of Reuss's and Voigt's bounds, and they give the sound speeds and the Debye temperature. The hydrostatic bulk modulus is a single crystal's, in the limit of zero pressure. The minimum conductivity is Cahill's estimate of what vibrations alone would carry in the same solid fully disordered, at high temperature, and isn't the crystal's.", "An elastically stable crystal can still have unstable vibrations.", "The remaining notes are on the crystal's structure and ground state.", "r²SCAN puts Cu's and Ag's filled d levels too high, so such a compound's gap is typically 0.6 to 1.1 eV too narrow, and can close."], "values": {"bulk_modulus_GPa": 59.1, "shear_modulus_GPa": 16.4, "young_modulus_GPa": 45.1, "poisson_ratio": 0.37, "elastically_stable": true, "elastic_constants_GPa": {"C11": 92.5, "C12": 39.5, "C13": 52.2, "C22": 83.5, "C23": 49.4, "C33": 74.9, "C44": 21.6, "C55": 17.5, "C66": 10.6, "C15": 0.0, "C25": 1.3, "C35": 1.4, "C46": 0.1}, "density_g_per_cm3": 4.79, "hydrostatic_bulk_modulus_GPa": 59.0, "bulk_modulus_bounds_GPa": [59.0, 59.2], "shear_modulus_bounds_GPa": [15.6, 17.3], "universal_anisotropy_index": 0.53, "bulk_over_shear_modulus": 3.6, "young_moduli_along_x_y_z_GPa": [55.6, 50.4, 34.4], "linear_compressibilities_along_x_y_z_per_TPa": [4.82, 6.21, 5.91], "longitudinal_sound_speed_km_per_s": 4.11, "transverse_sound_speed_km_per_s": 1.85, "mean_sound_speed_km_per_s": 2.09, "debye_temperature_K": 219, "minimum_lattice_thermal_conductivity_W_per_m_K": 0.54}, "structure": {"cell": {"a": 8.005, "b": 7.876, "c": 7.055, "beta": 124.02}, "sites": [["Ag", "4b", 0, 0.2284, 0], ["Cd", "2a", 0.4811, 0, 0.4862], ["Si", "2a", 0.9773, 0, 0.4823], ["Se", "2a", 0.321, 0, 0.7285], ["S", "2a", 0.8676, 0, 0.6972], ["S", "4b", 0.3756, 0.2827, 0.2621]], "relaxed_in": "r²SCAN", "starting_structure": "a calculated one from the Open Quantum Materials Database"}, "ground_state": {"method": "r²SCAN", "program": "dft", "energy_above_hull_meV_per_atom": 25, "magnetic_order": "none"}, "run_times": {"this_property": ["r²SCAN relaxation in a fixed cell for the elastic constants, 9 runs (8 atoms, 100 k-points): from 11 s (3 steps) to 21 s (5 steps) on 16 vCPUs (AMD EPYC), summing to 2.6 min."]}}